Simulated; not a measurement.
{"formula": "Fe3Sn2", "space_group": "R-3m", "property": "sound speeds, the Debye temperature, and rough estimates of the thermal conductivity", "method": {"name": "Christoffel's equation for sound, starting from the crystal as relaxed in r²SCAN+rVV10", "program": "dft", "in_general": "The elastic constants, from strained cells in the ground state's own method, give the speeds and the Debye temperature. Cahill's model gives the conductivity of a glass, and Slack's formula a rough one for the crystal, with no scattering calculated and the anharmonicity guessed from Poisson's ratio. In our test on 51 measured crystals, with r²SCAN's elastic constants, Slack's was typically off by a factor of 2.6, either way. The ground state's own program gives the stresses. Our own scripts fit the elastic constants to them, and apply the published formulas."}, "values": {"longitudinal_sound_speed_of_a_polycrystal_in_km/s": null, "shear_sound_speed_of_a_polycrystal_in_km/s": null, "Debye_mean_of_the_sound_speeds_in_km/s": null, "highest_sound_speed_in_any_direction_in_km/s": null, "lowest_sound_speed_in_any_direction_in_km/s": null, "acoustic_impedance_of_a_polycrystal_in_MRayl": null, "Debye_temperature_from_the_elastic_constants_in_K": null, "least_lattice_thermal_conductivity_at_300_K_by_Cahill's_model_in_W/(m_K)": null, "lattice_thermal_conductivity_at_300_K_by_Slack's_formula_in_W/(m_K)": null}, "structure": {"cell": {"a": 5.315, "c": 19.768}, "sites": [["Fe", "18h", 0.1603, 0.8397, 0.4476], ["Sn", "6c", 0, 0, 0.1027], ["Sn", "6c", 0, 0, 0.3303]], "relaxed_in": "r²SCAN+rVV10", "starting_structure": "a calculated one from the Materials Project"}, "notes_on_the_results": {"notes": ["Sound, from the elastic constants by the DFT code's r²SCAN+rVV10: not settled. A strained cell lies 0.7 meV per atom lower than it would if its stress were linear in the strain, so the stresses give no reliable elastic constants. That can happen where a strain lets an open shell's orbitals or spins settle into another state, or where the crystal is near an instability."]}, "run_times": {"this_calculation": ["r²SCAN+rVV10 relaxation in a fixed cell for the elastic constants, 5 runs (10 atoms, 13×13×13 k-mesh, spin-polarised): from 8.7 min to 22 min (both of those: 7 steps) on 16 vCPUs, summing to 85 min.", "r²SCAN+rVV10 single point for the elastic constants (10 atoms, 13×13×13 k-mesh, spin-polarised): 1.8 min on 16 vCPUs (Intel Xeon).", "Together these used 23 vCPU-hours."]}}